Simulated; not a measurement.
{"formula": "Y2RuPdC", "space_group": "P4/mmm", "property": "electric field gradients and quadrupole couplings", "method": {"name": "r²SCAN", "program": "our DFT code", "known_error": "In our tests on 74 crystals, 83 quadrupole couplings of various elements lay typically 10% from the measured ones, and within 25% four times in five, though small ones can be far off."}, "notes": ["The gradients are for atoms at rest. Vzz is the tensor's principal value of largest size. A coupling is the size of eQVzz/h, for the isotope's tabulated quadrupole moment Q (Stone, IAEA, INDC(NDS)-0833, 2021).", "The gradient at Pd is what is left of large parts that cancel. In our repeats of gradients over 0.3 × 10²¹ V/m² that passed our other checks, our DFT code's and VASP's sizes differed by over a quarter at 3 of 36 sites of Pd and 12 of 55 of Pt."], "caution": "Some of these results are doubtful; see the notes after them.", "structure": {"cell": {"a": 4.944, "c": 3.829}, "sites": [["Y", "2e", 0, 0.5, 0.5], ["Ru", "1a", 0, 0, 0], ["Pd", "1c", 0.5, 0.5, 0], ["C", "1b", 0, 0, 0.5]], "relaxed_in": "r²SCAN", "starting_structure": "a calculated one from the Alexandria database"}, "values": {"sites": {"Y": {"Vzz_1e21_V_per_m2": -15.1, "asymmetry": 0.52}, "Ru": {"Vzz_1e21_V_per_m2": -30.1, "asymmetry": 0.0, "isotope": "101Ru", "quadrupole_coupling_size_MHz": 334, "highest_NQR_line_MHz": 100}, "Pd": {"Vzz_1e21_V_per_m2": 7.91, "asymmetry": 0.0, "Vzz_axis": "along c", "isotope": "105Pd", "quadrupole_coupling_size_MHz": 126, "highest_NQR_line_MHz": 37.9}, "C": {"Vzz_1e21_V_per_m2": -3.45, "asymmetry": 0.0}}}, "ground_state": {"method": "r²SCAN", "program": "our DFT code", "energy_above_hull_meV_per_atom": 42, "magnetic_order": "none"}, "notes_on_the_results": {"notes": ["By Löwdin's projections, Pd's d orbitals hold 9.37 electrons, and dxy + dx²−y² − (dxz + dyz)/2 − dz² is +0.06, with z along the axis of Vzz. These counts move charge from anions to cations, so they compare only between sites with like neighbours, and to about 0.03 electron. A positive imbalance makes Vzz more positive, but uneven p orbitals, which aren't counted, often outweigh it.", "At Y, Ru and C, a coarser mesh of k-points may change the gradient by up to a quarter, or by 0.04 × 10²¹ V/m² where it is small."]}, "run_times": {"this_property": ["Our DFT code, r²SCAN single point with electric field gradients, 2 runs (5 atoms): 16 s (1,944 k-points) and 28 s (4,312 k-points) on 4 vCPUs (AMD EPYC).", "Our DFT code, r²SCAN single point (5 atoms, 882 k-points): 13 s on 4 vCPUs (AMD EPYC).", "Together these used 3.8 vCPU-minutes."]}}